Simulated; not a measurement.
{"formula": "SmP5O14", "space_group": "P2_1/c", "property": "effective masses", "method": {"name": "r²SCAN without spin–orbit coupling or phonons, as the bare bands' conductivity masses, averaged over each edge's carriers at 300 K", "program": "Our DFT code and BoltzTraP2 26.3.1"}, "notes": ["A carrier's mass is the harmonic mean over directions.", "The distance to the next band is the least at one k-point, among the states within 0.1 eV of the edge.", "A density-of-states mass gives the effective density of states at 300 K, and can lie under the conductivity mass where a band isn't parabolic.", "Real 4f levels, which are left out, can lie within the gap, and then take the place of a band edge.", "Values are capped at 50 mₑ. A heavier mass is only rough, and the interpolation's noise can make it far too light.", "The remaining notes are on the crystal's structure and ground state.", "Sm is calculated as trivalent, with its 4f electrons held in the core, so their moment and levels are left out. Its PAW file is pslibrary's, regenerated with an added f projector that was set by agreement with VASP.", "Sm's empty 4f level may really lie below the conduction band, and narrow the gap.", "The gap in r²SCAN is usually too narrow, unless a real 4f level lies inside it."], "caution": "Some of these results are doubtful; see the notes after them.", "structure": {"cell": {"a": 8.766, "b": 8.963, "c": 12.983, "beta": 90.64}, "sites": [["Sm", "4e", 0.2227, 0.1908, 0.0015], ["P", "4e", 0.0099, 0.5071, 0.7029], ["P", "4e", 0.1848, 0.745, 0.5], ["P", "4e", 0.2524, 0.5471, 0.1652], ["P", "4e", 0.2752, 0.5517, 0.8362], ["P", "4e", 0.492, 0.003, 0.8272], ["O", "4e", 0.0313, 0.6864, 0.9933], ["O", "4e", 0.0845, 0.119, 0.8515], ["O", "4e", 0.0883, 0.116, 0.1498], ["O", "4e", 0.0875, 0.5687, 0.2067], ["O", "4e", 0.1319, 0.6006, 0.7708], ["O", "4e", 0.2092, 0.5823, 0.4987], ["O", "4e", 0.2668, 0.0962, 0.3837], ["O", "4e", 0.2796, 0.0921, 0.609], ["O", "4e", 0.2752, 0.6932, 0.101], ["O", "4e", 0.295, 0.6851, 0.9128], ["O", "4e", 0.3606, 0.5794, 0.2588], ["O", "4e", 0.4139, 0.5818, 0.7647], ["O", "4e", 0.4164, 0.1158, 0.1237], ["O", "4e", 0.4223, 0.1242, 0.8876]], "relaxed_in": "r²SCAN", "starting_structure": "a calculated one from the Materials Project"}, "values": {"electron_mass_mₑ": 0.56, "electron_masses_by_direction_mₑ": {"at 11° from c": 0.54, "at 11° from the normal to the bc plane": 0.57, "along b": 0.58}, "electron_density_of_states_mass_mₑ": 0.55, "effective_density_of_conduction_states_at_300_K_per_cm3": 1e+19, "conduction_bottom_at": "Γ", "distance_to_the_next_conduction_band_eV": 0.42, "hole_mass_mₑ": 27, "hole_masses_by_direction_mₑ": {"at 5° from c": 20, "along b": 21, "at 5° from the normal to the bc plane": "over 50"}, "hole_density_of_states_mass_mₑ": 13, "effective_density_of_valence_states_at_300_K_per_cm3": 1.1e+21, "valence_top_at": "Γ", "distance_to_the_next_valence_band_eV": 0.0}, "ground_state": {"method": "r²SCAN", "program": "our DFT code", "energy_above_hull_meV_per_atom": 0, "magnetic_order_without_4f_moments": "none"}, "notes_on_the_results": {"notes": ["Holes, whose edge lies at Γ: 20.4 mₑ at 5° from c, 21.2 along b and 72 at 5° from the normal to the bc plane, with a harmonic mean of 27.2. Their density-of-states mass, with all bands and valleys, is 12.5 mₑ. At the edge's own wavevector, the next band lies 0.09 eV lower. Among the states within 0.1 eV of the edge, that vertical distance falls to zero.", "The remaining notes are on the crystal's structure and ground state.", "Learned potentials relaxed some other structures of this formula and put them higher, and DFT didn't calculate them, so one may still be lower."], "on_the_method": {"known_error": "We have no test on bands as narrow as its holes', whose masses depend strongly on the functional, and whose real carriers often hop as small polarons."}}, "run_times": {"this_property": ["Our DFT code, r²SCAN single point with band energies, 5 runs (80 atoms, 12 k-points): from 26 s (bands at 22 k-points) to 4.0 min (bands at 320 k-points) on 16 vCPUs, summing to 11 min.", "BoltzTraP2, band interpolation and Boltzmann transport (80 atoms, 16 bands, 266 irreducible k-points): 4 s on 4 vCPUs (AMD EPYC).", "Together these used 2.9 vCPU-hours."]}}